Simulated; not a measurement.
{"formula": "VCr3Al2C2", "space_group": "P3m1", "property": "surface energy and work function", "of": {"face": "(1 0 -1 0)", "terminations": ["Al (out of VCrAl), with 2 Cr (out of Cr2Al) at 0.81 Å and 2 C at 1.65 Å beneath it as cut", "Al (out of Cr2Al), with VCr (out of VCrAl) at 0.82 Å and 2 C at 1.66 Å beneath it as cut"]}, "method": {"name": "r²SCAN on a slab", "program": "dft", "known_error": "In our r²SCAN tests on four faces of Fe and Ni, work functions were 0.25 to 1.0 eV too low, and Fe's mean surface energy matched measurement; other magnets' are untested."}, "notes": ["The slab was started in the crystal's magnetic order, and no other was tried at the face.", "The surface stress is rough: in our test on one face of a metal, it went from 0.8 to 1.9 N/m with the mesh and the thickness.", "The moments are sizes, for each element's outermost atoms, however deep those lie. Each is within a sphere whose radius is about 0.4 of its atom's shortest bond, so a change in that bond at the face changes the value by that alone.", "The cut isn't flat, but goes round some atoms.", "The slab's two sides differ, so its energy and stress are their means, and any pair of numbers is in the order of the terminations.", "The slab is bare and stoichiometric. A learned potential (PET-OMat) chose its cut and starting positions, from which r²SCAN relaxed it, with its middle held. A reconstruction may have been missed, and no other thickness was tried.", "The remaining notes are on the crystal's structure and ground state.", "r²SCAN puts the magnetic metals Cr, Fe and Co too low in energy beside many of their compounds, so one that has been made can seem unstable, most of all where that element is among its competing phases.", "r²SCAN can give a metal moments that are too large, or that the real one lacks, and can choose the wrong order."], "caution": "The crystal's structure or ground state is in some doubt; see the notes after the results.", "values": {"mean_surface_energy_J_per_m2": 2.0, "work_function_eV": [4.57, 4.47], "mean_tensile_surface_stress_averaged_over_directions_N_per_m": 1.3, "outer_atoms_move_out_from_slab_middle_A": [{"Al": -0.07}, {"Al": -0.11}], "moment_within_spheres_of_topmost_atoms_μB": [{"Cr": 2.26}, {"Cr": 2.19}], "their_moment_within_spheres_in_the_crystal_μB": [{"Cr": 1.4}, {"Cr": 1.31}]}, "structure": {"cell": {"a": 2.863, "c": 12.908}, "sites": [["V", "1a", 0, 0, 0], ["Cr", "1a", 0, 0, 0.3313], ["Cr", "1b", "1/3", "2/3", 0.5006], ["Cr", "1b", "1/3", "2/3", 0.8268], ["Al", "1a", 0, 0, 0.6627], ["Al", "1b", "1/3", "2/3", 0.1673], ["C", "1c", "2/3", "1/3", 0.4157], ["C", "1c", "2/3", "1/3", 0.9124]], "relaxed_in": "r²SCAN", "starting_structure": "a calculated one, made by putting other elements into a structure from the Materials Project or the Crystallography Open Database and relaxing it with the learned potential PET-OMat", "slab": {"atoms": 80, "thickness_A": 12.4, "surface_cell": {"a": 5.73, "b": 13.21, "gamma": 77.7}}}, "ground_state": {"method": "r²SCAN", "program": "dft", "energy_above_hull_meV_per_atom": 48, "magnetic_order": "antiferromagnetic"}, "notes_on_the_results": {"notes": ["The cut breaks 21.6 Cr–Cr (2.69 to 2.86 Å), 10.8 Al–Al (2.86 Å), 8.1 Cr–Al (2.67 to 2.70 Å), 8.1 Cr–C (1.96 to 1.98 Å), 5.4 V–Cr (2.77 to 2.78 Å), 5.4 V–V (2.86 Å), 2.7 V–Al (2.72 Å) and 2.7 V–C (2.00 Å) bonds per nm², for the two new faces together.", "The remaining notes are on the crystal's structure and ground state.", "In its magnetic order, a distortion strains the crystal by up to 0.3% and shifts atoms by up to 0.04 Å, which is averaged out in the structure that is given."]}, "run_times": {"this_property": ["The learned potential PET-OMat, first guess at the structure, which DFT may not use (16 atoms): 11 s on 4 vCPUs (AMD EPYC).", "The learned potential PET-OMat, screening and relaxations of candidate slabs, 4 runs: from 40 s (at most 96 atoms, 1 face) to 3.7 min (at most 96 atoms, 10 faces) on 16 vCPUs, summing to 8.2 min.", "r²SCAN relaxation in a fixed cell, 3 runs (spin-polarised, cell with vacuum): from 94 s (16 atoms, 104 k-points, 4 steps) to 9.8 min (80 atoms, 21 k-points, 6 steps) on 16 vCPUs (Intel Xeon), summing to 18 min.", "r²SCAN single point, 6 runs (spin-polarised): from 65 s (16 atoms, 209 k-points, cell with vacuum) to 16 min (80 atoms, 50 k-points, cell with vacuum) on 16 vCPUs (Intel Xeon), summing to 36 min.", "Together these used 16 vCPU-hours.", "These runs were for 3 cuts of its faces together."]}}